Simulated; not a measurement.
{"material": "amorphous Ga₃₀In₁₀Te₆₀", "nominal_atomic_percent": {"Ga": 30.0, "In": 10.0, "Te": 60.0}, "how_its_cells_were_made": "A learned potential (a NEP) cooled 6 melts of about 100 atoms (starting temperature 1200 K) at 0.7 K/ps, under 0.3 GPa, and another, PET-MAD, annealed them. VASP, in r²SCAN+rVV10 without spin, then relaxed each glass's atoms and volume at 0 K. The melts were cooled under a load, which was chosen to bring six trial glasses near their measured densities. So fast a quench leaves more disorder than a real glass has, and the composition may really crystallise or unmix.", "cells": 6, "density": {"method": "The volume that VASP's r²SCAN+rVV10 gave after the learned potential's quench.", "known_error": "It was about 4% under the measured density in 32 chalcogenide glasses and films.", "g_per_cm3": 5.44}, "thermal_conductivity": {"method": "Calculated by the harmonic theory of Allen and Feldman, in r²SCAN+rVV10 without spin, by our plane-wave PAW DFT code. That relaxed each cell's atoms again at its volume, to 0.003 eV/Å, and found its force constants by perturbation theory, at 420 eV and Γ. They were interpolated to 4×4×4 wavevectors, with the long-ranged forces of the Born charges. Those forces are left out in cells 2, 3, 4 and 5, where the filled and empty levels at that k-point, which may be a defect's, lie within 0.5 eV, and the levels there are smeared by 0.05 eV. A mode's diffusivity sums its couplings to the others by the heat flux, and we gave that sum's delta function a Gaussian's standard deviation of 0.34 to 0.37 meV, which is four spacings of the lower half of the modes. The modes have Bose–Einstein statistics, and the structure is frozen at every temperature. Anharmonicity, the long free paths of sound waves, any electrons' heat and a film's interfaces are left out.", "known_error": "It usually reads low, and it failed its check on changes. For about 35 chalcogenide glasses and films at room temperature, it gave a median of about 0.75 of the measured value, and 0.6 to 1.15 for eight in ten. Most bulk selenides read about 0.7, as did Ge₂Sb₂Te₅, the best-measured film, while one laboratory's films and two Te-rich glasses mostly read high. It followed the changes among bulk Ge–Ga–Se glasses, but among like tellurides it did worse than assuming none. Other temperatures are unchecked, and many such glasses soften or crystallise below 600 K.", "numerical_tests": "In tests on about ten chalcogenide cells, another k-point moved the value at 300 K by up to 4%, and the recommended 500 eV by about 1% at most. Leaving out the Born charges' forces lowered it by 2 to 6%. VASP's force constants, with our own sum, gave 7% more in one cell. Twice the atoms moved GeSe₂'s by −1 ± 3%.", "at_300_k_w_per_m_k": 0.15, "its_standard_error_over_the_cells": 0.003, "by_cell_at_300_k_w_per_m_k": {"1": 0.16, "2": 0.155, "3": 0.146, "4": 0.147, "5": 0.138, "6": 0.152}, "thermal_diffusivity_at_300_k_mm2_per_s": 0.124, "by_temperature_w_per_m_k": {"100 K": 0.138, "150 K": 0.145, "200 K": 0.148, "250 K": 0.149, "300 K": 0.15, "400 K": 0.151, "500 K": 0.151, "600 K": 0.151}, "notes_on_the_results": {"cautions": ["Cell 2: Its response to a field was very uneven, or off by over 10% by the program's estimate, so it was run again without the field."]}}, "minimum_thermal_conductivity": {"method": "Cahill and Pohl's formula, for comparison, with the speeds of sound from Voigt's averages of VASP's r²SCAN+rVV10 elastic constants. For those a learned potential proposed how the ions follow a strain.", "known_error": "It reads high. For about 35 chalcogenides, the value at 300 K was a median 1.3 times the measured one, and 1.1 to 2.1 for eight in ten. Such cells' Young's moduli average about 14% under the measured ones, so the speeds are probably a little low.", "longitudinal_and_transverse_speeds_km_per_s": [2.59, 1.46], "at_300_k_w_per_m_k": 0.29, "at_high_temperature_w_per_m_k": 0.3}, "thermodynamics": {"method": "Our harmonic sums over the same r²SCAN+rVV10 modes of our DFT code, at constant volume.", "known_error": "They weren't checked against measurements. They leave out anharmonicity, expansion, the glass transition and the configurational entropy.", "heat_capacity_j_per_g_k": {"100 K": 0.178, "150 K": 0.203, "200 K": 0.213, "250 K": 0.219, "300 K": 0.222, "400 K": 0.225, "500 K": 0.226, "600 K": 0.227}, "vibrational_entropy_at_300_k_j_per_k_and_mole_of_atoms": 45.0, "zero_point_energy_mev_per_atom": 21.3}, "vibrations": {"method": "Our sums over the same harmonic r²SCAN+rVV10 modes and Allen–Feldman diffusivities of our DFT code, with the cells pooled. A participation ratio is 1 where all atoms share a mode's energy equally.", "known_error": "They weren't checked against measurements. In four cells of various glasses, VASP's wavenumbers agreed within about 5 cm⁻¹ (root mean square). So small a cell describes the lowest band poorly, and overstates a localised mode's participation ratio.", "columns": ["per cent of the modes", "their mean diffusivity in mm²/s", "per cent of the conductivity at 300 K", "their mean participation ratio at Γ", "per cent of the infrared intensity at Γ, by the Born charges of cells 1 and 6"], "by_wavenumber_per_cm": {"0 to 20": [1.4, 0.826, 9.7, 0.28, 0.1], "20 to 40": [9.8, 0.305, 24.9, 0.45, 1.2], "40 to 60": [15.3, 0.206, 26.1, 0.49, 2.6], "60 to 80": [13.6, 0.159, 17.9, 0.48, 2.8], "80 to 100": [8.2, 0.104, 7.0, 0.38, 2.5], "100 to 120": [7.2, 0.055, 3.2, 0.25, 5.6], "120 to 140": [9.3, 0.047, 3.6, 0.26, 7.6], "140 to 160": [6.3, 0.02, 1.0, 0.13, 12.1], "160 to 180": [7.3, 0.029, 1.7, 0.16, 20.2], "180 to 200": [8.0, 0.039, 2.4, 0.19, 19.5], "200 to 220": [6.8, 0.03, 1.6, 0.14, 14.1], "220 to 240": [5.6, 0.02, 0.9, 0.09, 8.8], "240 to 260": [1.1, 0.008, 0.1, 0.04, 2.9], "260 to 280": [0.1, 0.0, 0.0, 0.03, 0.1]}}, "run_times": ["r²SCAN+rVV10 relaxation, perturbation theory with a field and Allen–Feldman sums in our DFT code, 3 runs (100 atoms): 3,548 to 4,632 s each on 16 vCPUs (AMD EPYC).", "r²SCAN+rVV10 relaxation, perturbation theory and Allen–Feldman sums in our DFT code, 4 runs (100 atoms): 3,614 to 4,759 s each on 16 vCPUs (AMD EPYC)."]}